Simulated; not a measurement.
{"formula": "CsRe(CN)3", "space_group": "Fm-3m", "property": "Bader charges", "method": {"name": "r²SCAN, with Bader's analysis of the density", "program": "our DFT code", "known_error": "In our tests on over 100 crystals, our DFT code's and VASP's mean charges of an element differed by 0.01 e in the median, and by about 0.3 e at most, in perchlorates, where our DFT code's match a calculation with all the electrons."}, "notes": ["Sites are numbered by element in the order of the structure's list, and are given only where an element's atoms differ by 0.05 e or more.", "A Bader charge is not an oxidation state: in a salt it's usually smaller, and in an alloy it also counts how the atoms share the space.", "Our own script averages the atoms' charges, and gives any maximum of the density on a bond between two like atoms of a non-metal or metalloid to those atoms.", "Electrons between the atoms, as in an electride, count as an atom's unless the density has a maximum there.", "The values leave out spin–orbit coupling.", "The remaining notes are on the crystal's structure and ground state.", "Without a U, r²SCAN can turn an insulating salt or complex with moments into a metal.", "The magnetic orders were compared without spin–orbit coupling, which is strong on Re, and can change which is lowest."], "caution": "The crystal's structure or ground state is in some doubt; see the notes after the results.", "structure": {"cell": {"a": 10.449}, "sites": [["Cs", "8c", 0.25, 0.25, 0.25], ["Re", "4a", 0, 0, 0], ["Re", "4b", 0.5, 0.5, 0.5], ["C", "24e", 0.1949, 0, 0], ["N", "24e", 0.308, 0, 0]], "relaxed_in": "r²SCAN", "starting_structure": "a calculated one, made by putting other elements into a structure from the Materials Project or the Crystallography Open Database and relaxing it with the learned potential PET-OMat"}, "values": {"mean_charges_e": {"Cs": 0.92, "Re": 1.81, "C": 0.63, "N": -1.54}, "charges_of_unlike_sites_e": {"Re1": 1.56, "Re2": 2.06}, "mean_basin_volumes_Å3": {"Cs": 39.7, "Re": 12.6, "C": 11.8, "N": 18.0}}, "ground_state": {"method": "r²SCAN", "program": "our DFT code", "energy_above_hull_meV_per_atom": 0, "magnetic_order": "antiferromagnetic"}, "notes_on_the_results": {"notes": ["The remaining notes are on the crystal's structure and ground state.", "Only some starts reach its moments, and DFT often gives such a metal moments that the real one lacks, so this one's may not be real."]}, "run_times": {"this_property": ["Our DFT code, r²SCAN single point with Bader charges (32 atoms, 256 k-points, spin-polarised): 26 s on 16 vCPUs (AMD EPYC)."]}}